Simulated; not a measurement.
{"title": "Dissociative adsorption, on W(110), with half a layer of O in threefold hollows (2×1): SiMe₃(NMe₂) dissociates at its bond to NMe₂", "sort": "dissociative adsorption", "process": "Steps of this sort occur in an inhibitor's adsorption for area-selective deposition. These molecules and this surface are one of many combinations that were calculated for comparison, and need not be a working process.", "equation": "SiMe₃(NMe₂) → SiMe₃* + NMe₂*", "notation": "A star marks what is bound to the surface. Me is methyl and NMe₂ is dimethylamido.", "surface": "W(110), with half a layer of O in threefold hollows (2×1)", "molecules": ["SiMe₃(NMe₂), (dimethylamino)trimethylsilane (DMATMS)"], "series": [{"series": "on several surfaces: SiMe₃(NMe₂) dissociates at its bond to NMe₂", "what_changes": "the surface", "here": "W(110), with half a layer of O in threefold hollows (2×1)"}], "method": {"slab": "The slab was cut from the bulk crystal, with 4 atomic layers. The lowest 2 are held at the bulk's places. The cell has r²SCAN+rVV10's own lattice constants. For this record DFT relaxed all but the 32 held atoms of the slab's 72 (W₆₄O₈), in a periodic cell of 10.95 by 10.95 Å at 109° (1.13 nm²) that is 27.5 Å high.", "dft": "Plane-wave PAW DFT in our DFT code, with a cutoff of 540 eV (around which the plane waves fade out), a 3×3 mesh of k-points centred on Γ, Gaussian smearing of 0.2 eV and a dipole correction. Each gas is one molecule in a box, at the same cutoff. Structures were converged on r²SCAN+rVV10's own forces, to 0.03 eV/Å unless a doubt says otherwise, by our optimiser, in which a learned potential only chooses the next point. Each energy is then a single point with a search for lower electronic states, magnetic ones included. The values in rev-vdW-DF2 and RPBE are such single points on r²SCAN+rVV10's structures, and not those methods' own minima or saddles. RPBE has no dispersion term, so can put a state that dispersion binds, as it does a large adsorbed molecule, far too high.", "search": "Paths were searched with the potential PET-MAD (PET-MAD-S 1.6, learned from r²SCAN without spin), with D3(BJ) added. From 9 choices of reacting atoms it relaxed 198 poses with the bonds half made, tried to climb from 36 of them to saddles, and drove the bonds from 20 other starts, and found 44 paths, repeats included. The choices were of these sorts: with the molecule's Si brought to an O atom bonded to three W, and its N to a W atom bonded to one O and ten W; with the molecule's Si brought to an O atom bonded to three W, and its N to a W atom bonded to two O and ten W; over one W atom; with the molecule's Si brought to a W atom bonded to one O and ten W, and its N to a W atom bonded to one O and ten W; with the molecule's Si brought to a W atom bonded to two O and ten W, and its N to a W atom bonded to one O and ten W; with the molecule's Si brought to a W atom bonded to one O and ten W, and its N to a W atom bonded to two O and ten W; with only the ligand brought to a W atom bonded to one O and ten W. A second learned potential made 175 further searches for saddles and relaxed 200 poses of the adsorbed gas. 7 of the lowest paths were then tried in DFT. The record gives one that runs downhill from the gas if there is one, and otherwise the lowest, preferring those without side reactions. Each saddle has a negative curvature in DFT, and was followed down on both sides. A lower path, or another reaction altogether, may exist. Any barrier between the gas and the path's start wasn't searched for in DFT.", "zero_point_terms": "They are harmonic, from the vibrations of 12 atoms at and around the reacting bonds, with all the others held. Each is for r²SCAN+rVV10's own states, and needn't suit a method whose value is between others. None is given for a value whose free molecule isn't wholly among those atoms. ", "warnings": "The optimiser's points go through the program's interface for dynamics, which can warn of a trajectory's energy whenever the search jumps to an unrelated structure. A real change of electronic state at a given structure shows against its single point, and is then listed as a doubt."}, "known_errors": ["This sort of step missed our check against measurements. Against 10 barriers from the gas to the dissociation of H₂, CH₄ and NH₃ on elemental metals, derived from experiments, r²SCAN+rVV10 was off by 0.34 eV on average (55% of their mean size), and too low in 9. Of 24 differences over 0.3 eV between those cases, r²SCAN+rVV10 had the right sign in 24, and was off by 0.26 eV (35%) on average. Most of the references are for a rigid face, where ours relaxes. That of H₂ on Ru is on the way in from the gas, where ours is a later saddle. No precursor was checked.", "In 97 random steps of this kind, searched with one potential, a second search with twice the tries found a path more than 0.1 eV lower, or one with no barrier, in 16, where barriers averaged 0.9 eV. Three slower ones hadn't ended, and neither search can find a mechanism that wasn't among its routes.", "On our structures, mostly of non-metals, VASP's single points repeated 133 of r²SCAN+rVV10's barriers to 0.008 eV on average (1% of their mean size), and 159 reaction energies to 0.012 eV (1%). A finer k-mesh moved such values by under 0.01 eV on average (under 1%), and by 0.17 eV at most.", "Energies are electronic ones, extrapolated to no smearing, with no zero-point, thermal or entropy terms and no spin–orbit coupling. They hold for this slab and coverage, and the slab's size wasn't varied for this case."], "reacting_bonds": {"site_and_mechanism": "with the molecule's Si brought to an O atom bonded to three W, and its N to a W atom bonded to two O and ten W", "bonds_to_break": ["Si73–N87"], "pairs_that_the_search_drew_together": ["Si73–O72", "N87–W56"]}, "outcome": "One saddle was found on the path.", "values": [{"quantity": "barrier", "definition": "The energy of the saddle less that of the adsorbed complex. The path itself starts 0.06 eV above the latter, and no barrier between those two was calculated.", "eV": {"r²SCAN+rVV10": 0.67, "rev-vdW-DF2": 0.66, "RPBE": 1.19}, "agreement": "The slab's 2 methods with dispersion span 0.01 eV, or 1% of r²SCAN+rVV10's value.", "zero_point_term_to_add_eV": {"r²SCAN+rVV10": -0.02}}, {"quantity": "saddle's energy from the gas", "definition": "The energy of the saddle less that of the reactants apart. It's negative where the saddle lies below the gas's level.", "eV": {"r²SCAN+rVV10": -0.19, "rev-vdW-DF2": -0.01, "RPBE": 1.96}, "agreement": "The slab's 2 methods with dispersion agree on the sign, and span 0.18 eV, or 95% of r²SCAN+rVV10's value. RPBE, without dispersion, has the opposite sign to r²SCAN+rVV10."}, {"quantity": "reverse barrier", "definition": "The energy of the saddle less that of the path's end.", "eV": {"r²SCAN+rVV10": 1.32, "rev-vdW-DF2": 1.26, "RPBE": 1.33}, "agreement": "The slab's 2 methods with dispersion span 0.06 eV, or 5% of r²SCAN+rVV10's value.", "zero_point_term_to_add_eV": {"r²SCAN+rVV10": -0.02}}, {"quantity": "largest rise", "definition": "Each method's own largest rise from one state to a later one, between the reactants and the products, among the states that it calculated. In r²SCAN+rVV10 it's from the adsorbed complex to the saddle.", "eV": {"r²SCAN+rVV10": 0.67, "rev-vdW-DF2": 0.66, "RPBE": 1.96}, "agreement": "The slab's 2 methods with dispersion span 0.01 eV, or 1% of r²SCAN+rVV10's value.", "zero_point_term_to_add_eV": {"r²SCAN+rVV10": -0.02}}, {"quantity": "adsorption energy", "definition": "The energy of the adsorbed complex less that of the reactants apart. It's negative where the gas binds, before it reacts. Only places near the reacting sites were searched.", "eV": {"r²SCAN+rVV10": -0.86, "rev-vdW-DF2": -0.67, "RPBE": 0.77}, "agreement": "The slab's 2 methods with dispersion agree on the sign, and span 0.19 eV, or 22% of r²SCAN+rVV10's value. RPBE, without dispersion, has the opposite sign to r²SCAN+rVV10."}, {"quantity": "reaction energy", "definition": "The energy of the path's end less that of the reactants apart. It's negative where the step releases energy. The product is the minimum in which this path ends, and may not be the lowest.", "eV": {"r²SCAN+rVV10": -1.51, "rev-vdW-DF2": -1.26, "RPBE": 0.63}, "agreement": "The slab's 2 methods with dispersion agree on the sign, and span 0.25 eV, or 17% of r²SCAN+rVV10's value. RPBE, without dispersion, has the opposite sign to r²SCAN+rVV10."}, {"quantity": "reaction energy to the lowest product found", "definition": "The same equation's energy, to the lowest product of a separate search over sites and conformers, which a learned potential proposed and DFT relaxed. No path to that product was calculated. This case's series take this value. Its route or site, before it relaxed: with the molecule's Si brought to a W atom bonded to one O and ten W, and its N to a W atom bonded to one O and ten W. In it Si73 is bonded to O67, C78, C74 and C82; N87 is bonded to C88, C86, W52 and W64.", "eV": {"r²SCAN+rVV10": -1.95, "rev-vdW-DF2": -1.66, "RPBE": 0.29}, "agreement": "The slab's 2 methods with dispersion agree on the sign, and span 0.29 eV, or 15% of r²SCAN+rVV10's value. RPBE, without dispersion, has the opposite sign to r²SCAN+rVV10."}], "notes": ["No rate is given, since the barrier or the vibrations that were calculated don't support one."], "states": {"about": "All of these are r²SCAN+rVV10's, unless a key names another method. An atom's number is its place in the cell, and a bonded neighbour is any atom within about 1.3 times the sum of the covalent radii, which at a saddle can be a mere contact. Energies count from the surface before the step, with any arriving gas far away. An imaginary wavenumber is from DFT's curvature along a direction that the optimiser's model gave, so its size is a lower limit. Where a molecule has no bound empty level, its LUMO is a state of its box. A d band's centre is taken from 10 eV below the Fermi level to 5 eV above. The dipole is the whole cell's, and is positive where its positive end is on top.", "in_order": [{"state": "the surface before the step", "is": "a minimum", "bonded_neighbours_Å": {"W56": "O68 2.05, O67 2.07, 10 W at 2.63 to 3.19", "O72": "W60 2.04, W64 2.05, W61 2.07"}, "bader_charges_e": {"W56": 0.64, "O72": -1.14}, "work_function_eV": 5.13, "d_band_centres_from_the_fermi_level_eV": {"W56": -0.48}, "dipole_e_Å": 0.0}, {"state": "the arriving gas", "is": "a molecule of SiC₅H₁₅N", "lengths_Å": {"Si73–N87": 1.73}, "bonded_neighbours_Å": {"Si73": "N87 1.73, C78 1.87, C74 1.87, C82 1.88", "N87": "C88 1.45, C86 1.45, Si73 1.73"}, "bader_charges_e": {"Si73": 3.02, "N87": -1.51}, "homo_lumo_gap_eV": {"r²SCAN+rVV10": 4.76}}, {"state": "the adsorbed complex", "is": "a minimum off the path, the lowest that was found with the gas whole, which may lie at another site", "energy_eV": -0.86, "lengths_Å": {"Si73–N87": 1.81, "N87–W64": 2.99, "H92–W52": 2.89}, "bonded_neighbours_Å": {"W52": "O68 2.05, 10 W at 2.61 to 3.19", "W64": "O72 2.05, O71 2.07, 10 W at 2.61 to 3.26", "Si73": "N87 1.81, C82 1.86, C78 1.86, C74 1.88", "N87": "C88 1.47, C86 1.47, Si73 1.81", "H92": "C88 1.10"}, "bader_charges_e": {"W52": 0.39, "W64": 0.74, "Si73": 2.99, "N87": -1.42, "H92": -0.01, "sum over the atoms from the gas": 0.09}, "work_function_eV": 4.29, "dipole_e_Å": 0.52}, {"state": "the path's start", "is": "a minimum", "energy_eV": -0.8, "lengths_Å": {"Si73–N87": 1.83, "Si73–O72": 2.98, "N87–W56": 3.77}}, {"state": "the saddle", "is": "a saddle", "energy_eV": -0.19, "lengths_Å": {"Si73–N87": 2.21, "Si73–O72": 1.88, "N87–W56": 3.43}, "imaginary_wavenumber_per_cm": 70, "bonded_neighbours_Å": {"W56": "O68 2.03, O67 2.07, 10 W at 2.61 to 3.21", "O72": "Si73 1.88, W64 2.09, W61 2.11, W60 2.18", "Si73": "C78 1.88, C82 1.89, C74 1.92, O72 1.88, N87 2.21", "N87": "C86 1.48, C88 1.48, Si73 2.21, W60 2.24"}, "bader_charges_e": {"W56": 0.67, "O72": -1.35, "Si73": 2.94, "N87": -1.23, "sum over the atoms from the gas": 0.25}, "work_function_eV": 4.4, "dipole_e_Å": 0.45, "other_bonds_since_the_reactants": "W60–N87 formed"}, {"state": "the path's end", "is": "a minimum", "energy_eV": -1.51, "lengths_Å": {"Si73–N87": 4.12, "Si73–O72": 1.71, "N87–W56": 2.22}, "bonded_neighbours_Å": {"W56": "O68 2.04, O67 2.12, N87 2.22, 10 W at 2.57 to 3.24", "O72": "Si73 1.71, W64 2.11, W61 2.19", "Si73": "O72 1.71, C82 1.86, C74 1.86, C78 1.87", "N87": "C88 1.47, C86 1.48, W60 2.16, W56 2.22"}, "bader_charges_e": {"W56": 0.93, "O72": -1.46, "Si73": 3.02, "N87": -1.18, "sum over the atoms from the gas": 0.37}, "work_function_eV": 3.94, "dipole_e_Å": 0.73, "other_bonds_since_the_reactants": "W60–N87 formed, and W60–O72 parted"}]}, "structures": {"about": "Positions in Å of the reacting groups and the atoms that hold them, with the vacuum along +z. The slab is periodic in its plane, so two bonded atoms may be printed a cell apart. The minima and saddles are r²SCAN+rVV10's.", "the path's start": "W56 -3.65 2.55 12.71; W60 -1.02 2.63 12.82; W61 0.94 5.15 12.69; W64 1.84 2.56 12.70; O72 0.50 3.57 13.87; Si73 -0.01 2.94 16.74; C74 1.74 2.40 16.42; H75 2.23 2.95 15.61; H76 2.30 2.61 17.34; H77 1.83 1.34 16.21; C78 -0.17 4.79 16.82; H79 0.67 5.18 17.41; H80 -1.09 5.09 17.34; H81 -0.15 5.28 15.85; C82 -0.39 2.29 18.47; H83 -0.11 1.24 18.58; H84 -1.43 2.39 18.78; H85 0.22 2.86 19.17; C86 -1.41 0.80 15.90; N87 -1.28 2.25 15.62; C88 -2.57 2.89 15.97; H89 -2.21 0.37 15.30; H90 -1.68 0.61 16.95; H91 -0.47 0.29 15.69; H92 -2.57 3.94 15.65; H93 -2.76 2.86 17.05; H94 -3.39 2.38 15.49", "the saddle": "W56 -3.66 2.54 12.71; W60 -1.05 2.60 12.92; W61 0.93 5.15 12.68; W64 1.83 2.56 12.69; O72 0.56 3.56 14.02; Si73 0.59 3.32 15.88; C74 2.45 3.80 15.84; H75 2.64 4.70 15.25; H76 2.77 4.01 16.86; H77 3.11 3.00 15.47; C78 -0.18 4.83 16.69; H79 0.64 5.47 17.03; H80 -0.77 4.56 17.57; H81 -0.80 5.43 16.03; C82 0.82 1.95 17.18; H83 1.16 1.01 16.75; H84 -0.07 1.75 17.78; H85 1.60 2.30 17.85; C86 -1.40 0.95 15.60; N87 -1.25 2.35 15.14; C88 -2.39 3.06 15.76; H89 -2.32 0.50 15.22; H90 -1.48 0.91 16.69; H91 -0.54 0.34 15.32; H92 -2.43 4.10 15.44; H93 -2.28 3.04 16.85; H94 -3.34 2.58 15.52", "the path's end": "W56 -3.61 2.54 12.78; W60 -1.05 2.64 12.78; W61 0.92 5.14 12.71; W64 1.85 2.58 12.74; O72 0.89 3.63 14.30; Si73 1.48 3.73 15.90; C74 3.18 4.49 15.98; H75 3.20 5.53 15.64; H76 3.46 4.50 17.04; H77 3.96 3.94 15.45; C78 0.40 4.86 16.92; H79 1.04 5.31 17.69; H80 -0.41 4.35 17.44; H81 -0.02 5.68 16.33; C82 1.58 2.03 16.63; H83 2.42 1.47 16.21; H84 0.68 1.43 16.48; H85 1.75 2.12 17.71; C86 -2.18 1.68 15.56; N87 -2.28 2.75 14.55; C88 -2.53 3.97 15.32; H89 -3.14 1.55 16.08; H90 -1.42 1.96 16.30; H91 -1.88 0.73 15.12; H92 -2.76 4.85 14.69; H93 -1.68 4.22 15.94; H94 -3.43 3.85 15.95"}, "run_times": ["search for the step's paths with the learned potential PET-MAD and D3(BJ) (94 atoms): 1,900 s on 16 vCPUs (Intel Xeon).", "first guesses at the step's saddles with the learned potential PET-MAD and D3(BJ) (94 atoms): 270 s on 16 vCPUs (Intel Xeon).", "searches for saddles and their ends with a learned potential, and not DFT, 3 runs (94 atoms): 42 to 250 s each on one shared H100.", "turning groups about their bonds, with no energies: 4 s on 4 vCPUs (AMD EPYC).", "relaxations with a learned potential, and not DFT, 2 runs (94 atoms): 39 to 49 s each on one shared H100.", "checks of the proposed structures with the learned potential PET-MAD and D3(BJ), 2 runs (94 atoms): 18 to 78 s each on 8 vCPUs (AMD EPYC).", "r²SCAN+rVV10 relaxation in our DFT code, with the learned potential PET-MAD choosing the steps, 9 runs (72 to 94 atoms): 182 to 1,018 s each on 16 vCPUs (AMD EPYC, Intel Xeon).", "r²SCAN+rVV10 single point in our DFT code, with a search for lower electronic states, 12 runs (72 to 94 atoms): 624 to 3,246 s each on 16 vCPUs (AMD EPYC, Intel Xeon, Intel Xeon 6975P-C).", "r²SCAN+rVV10 relaxation of a molecule in our DFT code, with the learned potential PET-MAD choosing the steps (22 atoms): 37 s on 8 vCPUs (AMD EPYC).", "r²SCAN+rVV10 single point of a molecule in our DFT code, with a search for lower electronic states (22 atoms): 52 s on 8 vCPUs (AMD EPYC).", "r²SCAN+rVV10 search for saddles and their ends in our DFT code, with the learned potential PET-MAD choosing the steps (94 atoms): 4,209 s on 16 vCPUs (AMD EPYC).", "search for the lowest product with the learned potential PET-MAD and D3(BJ) (94 atoms): 366 s on 16 vCPUs (AMD EPYC).", "rev-vdW-DF2 single point in our DFT code, with a search for lower electronic states, 2 runs (72 to 94 atoms): 781 to 997 s each on 16 vCPUs (Intel Xeon).", "RPBE single point in our DFT code, with a search for lower electronic states, 2 runs (72 to 94 atoms): 451 to 608 s each on 16 vCPUs (Intel Xeon).", "rev-vdW-DF2 single point of a molecule in our DFT code, with a search for lower electronic states (22 atoms): 30 s on 8 vCPUs (AMD EPYC).", "RPBE single point of a molecule in our DFT code, with a search for lower electronic states (22 atoms): 18 s on 8 vCPUs (AMD EPYC).", "rev-vdW-DF2 single points on 3 structures in our DFT code, with a search for lower electronic states (94 atoms): 1,223 s on 16 vCPUs (AMD EPYC).", "RPBE single points on 3 structures in our DFT code, with a search for lower electronic states (94 atoms): 1,233 s on 16 vCPUs (AMD EPYC).", "r²SCAN+rVV10 force constants by finite differences in our DFT code, 4 runs (72 to 94 atoms): 939 to 5,700 s each on 16 vCPUs (AMD EPYC, Intel Xeon 6975P-C).", "r²SCAN+rVV10 force constants by finite differences in our DFT code (22 atoms): 278 s on 8 vCPUs (AMD EPYC)."]}